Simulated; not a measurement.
{"formula": "Mg30AlVO32", "space_group": "P4/mmm", "property": "band gap", "method": {"name": "HSE06, without phonons or spin–orbit coupling", "program": "dft", "known_error": "In our tests on seven magnetic oxides of Ti or V, HSE06's gap was 0.9 to 2.2 eV wider than the measured one."}, "notes": ["HSE06 can hold up moments and open a false gap in a compound that is really a metal, as many with one d electron or a mixed valence are.", "The remaining notes are on the crystal's structure and ground state.", "r²SCAN+U can choose the wrong magnetic order, or give one to a crystal that really has none."], "caution": "The crystal's structure or ground state is in some doubt; see the notes after the results.", "values": {"band_gap_eV": 0.73, "gap_type": null, "least_direct_gap_eV": null, "sizes_of_the_largest_moments_within_atomic_spheres_μB": {"V": 2.57}}, "structure": {"cell": {"a": 8.39, "c": 8.509}, "sites": [["Mg", "1a", 0, 0, 0], ["Mg", "1b", 0, 0, 0.5], ["Mg", "2e", 0, 0.5, 0.5], ["Mg", "2f", 0, 0.5, 0], ["Mg", "4j", 0.2495, 0.2495, 0], ["Mg", "4k", 0.2504, 0.2504, 0.5], ["Mg", "8s", 0.2502, 0, 0.2506], ["Mg", "8t", 0.2512, 0.5, 0.2508], ["Al", "1c", 0.5, 0.5, 0], ["V", "1d", 0.5, 0.5, 0.5], ["O", "2g", 0, 0, 0.249], ["O", "2h", 0.5, 0.5, 0.2116], ["O", "4i", 0, 0.5, 0.247], ["O", "4l", 0.2511, 0, 0], ["O", "4m", 0.2493, 0, 0.5], ["O", "4n", 0.2577, 0.5, 0], ["O", "4o", 0.2424, 0.5, 0.5], ["O", "8r", 0.2502, 0.2502, 0.2495]], "relaxed_in": "r²SCAN+U (U = 1 eV on V)", "starting_structure": "a calculated one from the Materials Project"}, "ground_state": {"method": "r²SCAN+U", "program": "dft", "energy_above_hull_meV_per_atom": 54, "band_gap_eV": 0.31, "magnetic_order": "antiferromagnetic"}, "notes_on_the_results": {"notes": ["Whether the gap is direct is left open, since the calculated cell, of 128 atoms, is nearly 64 copies of a smaller one, whose bands it folds together.", "The remaining notes are on the crystal's structure and ground state.", "The lowest calculated mixture of competing phases rests on the fitted energy of V, with which that metal's compounds are usually off by 0.1 eV for each of its atoms, and seldom by over 0.3. Alloys and other metal-rich compounds of V are left out in r²SCAN+U, and one of them might lower the mixture."]}, "run_times": {"this_property": ["HSE06 single point with band energies, 2 runs (128 atoms, 4 k-points, bands at 2 k-points, spin-polarised): 3.7 to 3.9 min each on 32 vCPUs (Intel Xeon).", "PBEsol+U single point, 2 runs (128 atoms, 4 k-points, spin-polarised): 11 to 18 s each on 16 vCPUs.", "PBEsol+U search for the lowest filling of the orbitals (128 atoms, 4 k-points, spin-polarised, light settings): 44 s on 16 vCPUs (Intel Xeon).", "Together these used 4.4 vCPU-hours."]}}